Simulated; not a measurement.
{"formula": "Co2ClF3", "space_group": "C2/m", "property": "magnetic ground state among collinear orders", "method": {"name": "r²SCAN+U+rVV10 (U = 2.3 eV on Co)", "program": "dft", "known_error": "On oxides and halides with a U in our tests, it told rightly whether a magnet has a net moment or is an antiferromagnet in 158 of 184, missed measured ordered moments by 0.3 μB on average, and gave an order to 10 of 11 that really have none. Its competing phases and elements may have used any of our builds. Put on one zero, their energies agreed within 0.13 meV per atom in nine of ten, but about one magnetic run in fifty ended in another state."}, "notes": ["The moments are spins alone, and a site's is that within a sphere whose radius is about 0.4 of its atom's shortest bond.", "A label such as Co1 counts that element's sites, in the structure's order.", "In our tests on five chlorides and bromides, the gap in r²SCAN with a U was up to 1.5 eV too narrow. We have tested no fluoride, whose gap may be several eV too narrow."], "caution": "Some of these results are doubtful; see the notes after them.", "values": {"magnetic_order": "antiferromagnetic", "kind_of_order_is_decided_in_this_method": true, "net_moment_μB_per_formula_unit": 0.0, "site_moments_μB": {"Co1": [2.61, -2.61], "Co2": [2.63, -2.63], "Cl": [0.1, -0.1], "F3": [0.09, -0.09]}, "list_of_orders": [{"order": "the ground state's order (spins opposed in all of the Co1–Co1 pairs at 3.17 Å, all of the Co2–Co2 pairs at 3.17 Å and all at 4.84 Å)", "energy_meV_per_magnetic_atom": -1.1}, {"order": "spins opposed in all of the Co1–Co1 pairs at 3.17 Å, all of the Co2–Co2 pairs at 3.17 Å and none at 4.84 Å", "energy_meV_per_magnetic_atom": -1.0}, {"order": "spins opposed in all of the Co1–Co1 pairs at 3.17 Å, none of the Co2–Co2 pairs at 3.17 Å and all at 4.84 Å", "energy_meV_per_magnetic_atom": -0.8}, {"order": "parallel spins", "energy_meV_per_magnetic_atom": 0}]}, "structure": {"cell": {"a": 11.458, "b": 3.267, "c": 11.004, "beta": 115.79}, "sites": [["Co", "4i", 0.2327, 0, 0.3693], ["Co", "4i", 0.2655, 0, 0.8837], ["Cl", "4i", 0.4129, 0, 0.781], ["F", "4i", 0.1588, 0, 0.9907], ["F", "4i", 0.1697, 0, 0.518], ["F", "4i", 0.3189, 0, 0.2421]], "relaxed_in": "r²SCAN+U+rVV10 (U = 2.3 eV on Co)", "starting_structure": "a calculated one from the Alexandria database"}, "ground_state": {"method": "r²SCAN+U+rVV10", "program": "dft", "energy_above_hull_meV_per_atom": 90}, "notes_on_the_results": {"notes": ["By their coarse meshes of k-points, the list's energies can be several meV off.", "Spins are opposed in all of the Co1–Co1 pairs at 3.18 Å and in all of the Co2–Co2 pairs at 3.18 Å. The spins form (001) layers 2.3 to 2.6 Å apart, two up and two down.", "This is the lowest state found from 32 collinear starts. The list's distances and energies, per Co, are from rougher runs with fewer k-points, on the structure relaxed from parallel spins. With the two compared states relaxed and with the full k-points, this state lies 1.3 meV per Co below parallel spins. The list leaves out further states, from −0.6 up.", "The electrons with a U may settle in several states, and this is the lowest that a search found in this cell."]}}